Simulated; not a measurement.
{"defect": "a vacancy of As", "passivant": "H", "place": "4.9 Å into the In₀.₅Ga₀.₅As from interface 1, the upper cation-terminated (001) face of In₀.₅Ga₀.₅As under Al₂O₃", "stack": "Al₂O₃ on cation-terminated In₀.₅Ga₀.₅As(001)", "series": ["the passivants of one As vacancy (at As75, a vacancy of As) in a stack of Al₂O₃ on cation-terminated In₀.₅Ga₀.₅As(001), by the passivant", "H at the As vacancy of In₀.₅Ga₀.₅As in a stack of Al₂O₃ on cation-terminated In₀.₅Ga₀.₅As(001), by its depth at interface 1, the upper cation-terminated (001) face of In₀.₅Ga₀.₅As under Al₂O₃"], "model": "The clean cell has 262 atoms and is 11.8 × 11.7 Å in the plane. It repeats 19 Å of In₀.₅Ga₀.₅As and 13 Å of amorphous Al₂O₃, with no vacuum. The cell is a periodic stack of 19 Å of In₀.₅Ga₀.₅As(001), at its own r²SCAN lattice in the plane, and 13 Å of amorphous Al₂O₃, of about 3.2 g/cm³. The alloy is ordered, with In and Ga in alternate planes that are normal to the interface. The channel's two faces have 19 In–O, 14 Ga–O and 2 Ga–H bonds. The film has just enough oxygen to close every shell. The learned potentials NEP89 and PET-MAD melted the film and cooled it over about 140 ps, with restraints that kept the faces' chosen bonds, the layers and a small dipole, and kept it from crystallising. It was chosen from several such quenches for a clean gap and a weak field in the channel, in r²SCAN. r²SCAN made and undid 12 defects in it, to let it settle, and relaxed its atoms and its period. A real interface has many local structures, and this is only one model. The disorder of so small a cell leaves a built-in field of about 0.5 V/nm in the film, in HSE06, which shifts its levels with depth.", "method": "Plane-wave PAW DFT in our DFT code, with waves that fade out about a cutoff of 510 eV and end at 561, the one k-point (¼, ¼, ¼) and 0.01 eV of Gaussian smearing. The meta-GGA r²SCAN and the screened hybrid HSE06 each relaxed all the atoms, at a fixed lattice. The learned potential PET-MAD, which knows no charge, relaxed 70 starts of the bare defect and 40 with the passivant, and proposed their forms. Rough neutral single points, and then the relaxed states' orbitals, suggested which charges could be stable with the Fermi level between about -0.3 and 1.1 eV on HSE06's scale below. No charge past ±4 was tried, nor past ±2 in a cell that differs from the clean one only by an O atom or an added H. r²SCAN relaxed the likeliest forms, and any that were built by rule, with the charge +3, +2, +1, 0, −1, −2, −3 or −4 when bare and +2, +1 or 0 with the passivant. In each charge that the bare defect or the passivated one held, it also relaxed any new form among the lowest two that another learned potential found from those forms and 32 or more distortions. For the bare and the passivated defect that search had two rounds, whose starts and forms are counted together, repeats included. The second had more and other distortions, and handed up to twice as many forms to r²SCAN. Since the first binding energies suggested that the two cells had settled differently, each was then also started from the other's stable states, with the passivant taken out or put in as ions. HSE06 relaxed the lowest of them, and further starts. Each charge's lowest state was then solved again with a free spin and a search for lower electronic states. A charge counts only if it stays at the defect, and its periodic images are removed by this study's own solution of Komsa and Pasquarello's model for layered dielectrics. The single points are only of the charges that HSE06 holds. So small a cell can't show a shallow level. A layer's band edges are calculated apart, in the same functional on a k-mesh, and lined up by the potential at its inner atoms. They are the bulk material's, and lack a thin layer's confinement, though a monolayer's are those of the lone sheet. A crystal's have r²SCAN's shift from spin–orbit coupling, which nothing else has, and a glass's lie in the tails of its bands. No energy has vibrations or temperature.", "known_errors": "Against 10 measured activation energies of H₂'s reaction with dangling bonds and of the H's loss, with zero-point terms, HSE06 was 0.35 eV off on average (16% of their size). That missed our marks, but beat predicting no change between like cases. The others' mean misses were: HISS 0.36 eV (17%), r²SCAN 0.39 eV (18%). At the Si and Ge of a channel, its barriers counted from H₂ in the gas were on average 0.33 eV too low (21%), and its energies to free an H atom 0.48 eV too high (18%). Some of the measured barriers count from H₂ dissolved in the oxide, which could move that first error by 0.1 eV (6%) either way. Those are all in Si, SiGe, SiC or SiO₂, and no other material's, passivant's or step's energy was checked. r²SCAN's anharmonic X–H stretches were on average 2.6% from 12 measured ones, some of them on free surfaces. That failed our check, as it did no better between like cases than predicting no change. Against 10 measured levels of dangling bonds at Si and SiC under SiO₂, HSE06 was 0.58 eV off on average (28% of the gap). That failed our check, as it did no better between like cases than predicting no change. On Si its +1/0 levels were on average 0.31 eV too low (28%), and its 0/−1 levels 0.13 eV too high (12%). On SiC those of a C adatom over a second-layer C, which may not be the measured centre, were 2.01 eV too high (62%). Against 46 measured levels of main-group defects in bulk crystals, placed in the middle of such stacks' channels, HSE06 gave a value for 43, and was 0.13 eV off on average (7% of the gap). That missed our marks, but beat predicting no change between like cases. Against 24 measured levels of transition metals placed likewise, HSE06 was 0.18 eV off on average (13% of the gap). That passed our check. Against 9 measured levels in insulators, which are less surely assigned, HSE06 gave a value for 7, and was 0.54 eV off on average (8% of the insulator's calculated gap), mostly too low. That missed our marks, but beat predicting no change between like cases. Against 36 measured valence offsets at insulators, HSE06 was 0.73 eV off on average (36% of their size), mostly too low. That missed our marks, but beat predicting no change between like cases. HSE06's isotropic hyperfine couplings were a median of 22% from 9 measured ones. That missed our marks, but beat predicting no change between like cases. This stack's HSE06 barrier for holes from In₀.₅Ga₀.₅As into amorphous Al₂O₃, as a mean over its interfaces, is 0.50 eV (19%) under one laboratory's measurement. This stack's HSE06 barrier for electrons from the valence edge of In₀.₅Ga₀.₅As into amorphous Al₂O₃, as a mean over its interfaces, is 0.08 eV (2%) under the median of 2 laboratories' measurements. A 4×4 k-mesh moved r²SCAN's formation energies of seven defects by up to 0.03 eV (about 1%) in a stack on Si that is 12 Å wide, and a Si vacancy's by 0.18 eV (about 5%) in one of 11 Å. The search for forms had one round unless the method says two, and it can miss a lower one, above all in a glass. After one round, a harder search put some charge over 0.1 eV lower in r²SCAN in 18 of 70 random defects, by 0.55 eV on average (19% of those formation energies) and up to 1.3. After two, a third round did so in 8 of 50 others, by 0.47 eV on average (23% of those formation energies) and up to 1.0. A state with fewer than two unpaired electrons had our DFT code's light search for lower electronic states, and its standard one lowered none of 180 such states. In 139 defects, VASP's r²SCAN levels on the same structures differed by 0.02 eV on average (0.8% of the first layer's HSE06 gap). In 73 cases drawn at random, a wider search from another seed found a passivated form over 0.1 eV lower in r²SCAN for 21, by up to 3.44 eV (74% of its binding energy). In 69 cases, VASP's r²SCAN binding energy on the same structures differed by 0.03 eV on average (0.5%).", "notes": ["The lone interstitial: In HSE06's charge +1 it brings the new bond As58–H263.", "At a level outside the gap of In₀.₅Ga₀.₅As, one of the two charges would in time give its carrier to those bands. It stays at the defect here, since this thin cell's gap is wider or its own atoms hold it.", "Bare: In HSE06's charge −3 a neighbouring In has moved into the vacant site and left its own, which makes another defect. So a level between such a charge and another joins two different defects.", "Bare: In HSE06 these atoms have left their sites in the clean stack, by up to 1.5 Å: in charge −2, In67. The energies and levels of such a charge include that rearrangement.", "Bare: In charge 0 and −3 the atoms ended in different forms in HSE06 and r²SCAN, so part of their difference is one of structure.", "Bare: In HSE06's charge +1 and 0 the stack has rebonded well beyond the defect, and an atom over 5 Å away has moved by over 1 Å. Its energy and levels include that rearrangement.", "Bare: In a separate study of the same states, a cell of twice the area moved HSE06's level +3/+1 by +0.12 eV (24% of the gap), +2/+1 by +0.20 eV (38% of the gap), −1/−2 by -0.12 eV (23% of the gap), −1/−3 by -0.12 eV (22% of the gap) and −2/−3 by -0.11 eV (21% of the gap). So the levels aren't converged to better than that."], "conventions": "Edges, levels and orbitals count from each functional's own valence edge of In₀.₅Ga₀.₅As, where that layer comes nearest to the bare defect, though a lone interstitial inside that layer counts from the edge at its own place. A built-in field makes that edge vary with depth, which moves any energy that changes the charge. A binding energy is what it takes to remove the passivant, and a reaction energy is negative where passivation gives energy off. An energy at an edge or at mid-gap has the Fermi level there in In₀.₅Ga₀.₅As, and each defect in its lowest held charge. Atoms keep their numbers in the clean stack, added ones follow those, and z runs across the layers. Each near atom is at its periodic image nearest the defect, so a bond may cross the cell's edge. An IAO charge is an atom's charge in our DFT code's intrinsic atomic orbitals.", "band_edges_eV": {"HSE06": {"In₀.₅Ga₀.₅As": {"valence": 0.0, "conduction": 0.52}, "amorphous Al₂O₃": {"valence": -2.39, "conduction": 3.05}}, "HISS": {"In₀.₅Ga₀.₅As": {"valence": 0.0, "conduction": 0.84}, "amorphous Al₂O₃": {"valence": -2.9, "conduction": 3.61}}, "TASK": {"In₀.₅Ga₀.₅As": {"valence": 0.0, "conduction": 0.83}, "amorphous Al₂O₃": {"valence": -1.93, "conduction": 4.19}}, "r²SCAN": {"In₀.₅Ga₀.₅As": {"valence": 0.0, "conduction": 0.19}, "amorphous Al₂O₃": {"valence": -1.77, "conduction": 2.6}}, "G₀W₀ from HSE06, in the bulk crystal, on HSE06's scale, with no like correction to the defect's levels": {"known_error": "G₀W₀'s edges aren't shown to be better than the hybrids'. It has no vertex terms or vibrations, its gap of Si is 1.41 eV, or 26% over the 1.12 measured at room temperature, and a start from r²SCAN made seven crystals' gaps 6 to 15% narrower.", "In₀.₅Ga₀.₅As": {"valence": -0.53, "conduction": 0.14}}}, "binding_energy_eV": {"against a free H atom": {"with both in charge +2": {"HSE06": 3.17, "HISS": 3.29, "r²SCAN": 3.15}, "with both in charge +1": {"HSE06": 2.07, "HISS": 2.15, "r²SCAN": 2.18}, "with both in charge 0": {"HSE06": 2.86, "HISS": 2.91, "r²SCAN": 2.93}, "at the valence edge": {"HSE06": 2.61, "HISS": 2.89, "r²SCAN": 2.42}, "at mid-gap": {"HSE06": 2.35, "HISS": 2.47, "r²SCAN": 2.48}, "at the conduction edge": {"HSE06": 2.54, "HISS": 2.68, "r²SCAN": 2.58}}, "against interstitial H, as found at one place 7.3 Å into the In₀.₅Ga₀.₅As": {"at the conduction edge, where HSE06 gives that the charge +1": {"HSE06": 1.45}}}, "effect on the gap of In₀.₅Ga₀.₅As": {"bare, it has the charge +1 across the gap, as a fixed charge or an ionised donor; with the passivant, it has a deep level in the gap": ["HSE06", "HISS", "r²SCAN"], "bare, it has a deep level in the gap; with the passivant, it is neutral across the gap": ["TASK"]}, "lowest_held_charges_as_the_Fermi_level_rises_through_that_gap": {"bare": {"HSE06": ["+1"], "HISS": ["+1"], "TASK": ["+1", "−1"], "r²SCAN": ["+1"]}, "passivated": {"HSE06": ["+2", "0"], "HISS": ["+2", "0"], "TASK": ["0"], "r²SCAN": ["+2", "0"]}}, "charge_transition_levels_eV": {"bare": {"+3/+2, which are never the lowest together in HSE06": {"HSE06": 0.03, "HISS": 0.2, "TASK": -0.37}, "+1/0, which are never the lowest together in HSE06": {"HSE06": 0.84, "HISS": 1.07, "TASK": 0.68, "r²SCAN": 0.55}, "+1/−1": {"HSE06": 0.77, "HISS": 1.04, "r²SCAN": 0.5}, "0/−1, which are never the lowest together in HSE06": {"HSE06": 0.7, "TASK": 0.45, "r²SCAN": 0.46}}, "passivated": {"+2/+1, which are never the lowest together in HSE06": {"HSE06": 0.54, "HISS": 0.74, "TASK": 0.25, "r²SCAN": 0.24}, "+2/0": {"HSE06": 0.3, "HISS": 0.52, "TASK": -0.01, "r²SCAN": 0.02}, "+1/0, which are never the lowest together in HSE06": {"HSE06": 0.05, "HISS": 0.3, "TASK": -0.27, "r²SCAN": -0.21}}}, "agreement_of_the_functionals": {"spread_of_the_binding_energy_at_mid-gap": "0.13 eV, or 6% of HSE06's binding energy", "all_give_the_reaction_with_the_elements_one_sign": true}, "bare_at_mid-gap_in_HSE06": [{"charge": "+1", "net_spin_moment_mu_B": 0, "atoms": [{"atom": "Ga84", "bonds_angstrom": {"As74": 2.373, "As89": 2.397, "As92": 2.418}, "bond_angles_degrees": [109.4, 118.1, 126.1], "iao_charge": 0.2, "iao_charge_in_the_clean_stack": 0.11}, {"atom": "Ga68", "bonds_angstrom": {"As76": 2.394, "As60": 2.396, "As59": 2.399}, "bond_angles_degrees": [115.5, 118.1, 122.1], "iao_charge": 0.24, "iao_charge_in_the_clean_stack": 0.1}, {"atom": "In67", "bonds_angstrom": {"As78": 2.689, "As64": 2.708, "As57": 2.769, "In83": 3.06}, "bond_angles_degrees": [96.0, 96.5, 97.5, 97.9, 100.8, 156.1], "iao_charge": 0.1, "iao_charge_in_the_clean_stack": 0.24}, {"atom": "In83", "bonds_angstrom": {"As96": 2.65, "As80": 2.651, "As91": 2.753, "In67": 3.06}, "bond_angles_degrees": [94.3, 99.2, 104.5, 105.8, 115.5, 137.1], "iao_charge": 0.16, "iao_charge_in_the_clean_stack": 0.27}, {"atom": "As96", "bonds_angstrom": {"Ga104": 2.458, "Ga88": 2.468, "In83": 2.65}, "bond_angles_degrees": [92.7, 100.7, 102.6], "iao_charge": -0.22, "iao_charge_in_the_clean_stack": -0.18}, {"atom": "In99", "bonds_angstrom": {"O105": 2.056, "O111": 2.087, "O137": 2.168, "As89": 2.488}, "bond_angles_degrees": [86.2, 86.9, 109.1, 114.8, 123.2, 124.8], "iao_charge": 1.0, "iao_charge_in_the_clean_stack": 0.95}, {"atom": "O184", "bonds_angstrom": {"Al202": 1.719, "Al143": 1.816, "Al207": 1.856}, "bond_angles_degrees": [87.6, 130.0, 134.9], "iao_charge": -0.91, "iao_charge_in_the_clean_stack": -0.9}, {"atom": "O112", "bonds_angstrom": {"Al180": 1.729, "Ga100": 1.789}, "bond_angles_degrees": [149.5], "iao_charge": -0.87, "iao_charge_in_the_clean_stack": -0.86}], "distances_across_the_defect_angstrom": {"In67–In83": 3.06, "Ga68–In67": 4.29, "Ga84–In67": 4.32, "Ga84–In83": 4.65, "Ga68–In83": 4.76, "Ga84–Ga68": 5.11}, "new_bonds_angstrom": {"In67–In83": 3.06, "In99–O137": 2.17, "Al143–O184": 1.82}, "broken_bonds_angstrom": {"As96–In99": 3.78, "In99–O184": 3.16, "O112–Al143": 2.82}, "largest_move_of_a_host_atom_angstrom": {"within 5 Å": 0.65, "beyond": 1.21}, "localised_orbitals": [{"eV": 1.27, "spin": "both", "filling": 0.0, "share_on_the_near_atoms": 0.45, "largest_shares": {"Ga68": 0.11, "In67": 0.06, "Ga84": 0.06, "In83": 0.04}}, {"eV": 1.44, "spin": "both", "filling": 0.0, "share_on_the_near_atoms": 0.49, "largest_shares": {"Ga68": 0.14, "In67": 0.08, "In83": 0.08, "As96": 0.04}}, {"eV": 1.6, "spin": "both", "filling": 0.0, "share_on_the_near_atoms": 0.42, "largest_shares": {"Ga84": 0.17, "As74": 0.03, "As92": 0.03, "In67": 0.03}}], "included_correction_for_periodic_images_eV": 0.01}], "passivated_in_HSE06": [{"charge": "+2", "net_spin_moment_mu_B": 0, "atoms": [{"atom": "H263", "bonds_angstrom": {"Ga84": 1.599}, "iao_charge": -0.14}, {"atom": "As96", "bonds_angstrom": {"Ga104": 2.478, "Ga88": 2.484, "In83": 2.566}, "bond_angles_degrees": [86.2, 99.9, 101.5], "iao_charge": -0.18, "iao_charge_in_the_clean_stack": -0.18}, {"atom": "In99", "bonds_angstrom": {"O105": 2.067, "O111": 2.082, "O137": 2.159, "As89": 2.487}, "bond_angles_degrees": [86.5, 87.5, 111.3, 114.4, 122.2, 123.2], "iao_charge": 1.0, "iao_charge_in_the_clean_stack": 0.95}, {"atom": "O184", "bonds_angstrom": {"Al202": 1.72, "Al143": 1.81, "Al207": 1.852}, "bond_angles_degrees": [87.7, 129.7, 134.4], "iao_charge": -0.91, "iao_charge_in_the_clean_stack": -0.9}, {"atom": "O112", "bonds_angstrom": {"Al180": 1.722, "Ga100": 1.779}, "bond_angles_degrees": [151.5], "iao_charge": -0.87, "iao_charge_in_the_clean_stack": -0.86}, {"atom": "Al143", "bonds_angstrom": {"O162": 1.723, "O105": 1.738, "O238": 1.781, "O184": 1.81}, "bond_angles_degrees": [86.0, 92.3, 107.3, 112.8, 119.5, 129.8], "iao_charge": 1.34, "iao_charge_in_the_clean_stack": 1.33}], "new_bonds_angstrom": {"Ga84–H263": 1.6, "In99–O137": 2.16, "Al143–O184": 1.81}, "broken_bonds_angstrom": {"As96–In99": 3.81, "In99–O184": 3.17, "O112–Al143": 2.85}, "largest_move_of_a_host_atom_angstrom": {"within 5 Å": 1.21, "beyond": 0.79}, "included_correction_for_periodic_images_eV": 0.13, "near_atoms_angstrom": {"H263": [-0.09, -1.32, 1.35], "Ga68": [1.22, 1.12, -1.16], "Ga84": [1.01, -2.19, 2.13], "As76": [2.27, 2.25, 0.67], "As60": [2.35, -0.72, -2.21], "As59": [-0.48, 2.37, -2.29], "In67": [-2.27, -2.37, -0.85], "In83": [-2.55, 0.94, 2.64], "As57": [-0.39, -3.54, -2.15], "As91": [-0.53, 2.33, 3.53], "As64": [-3.64, -0.62, -2.17], "In51": [-2.05, 0.81, -3.71], "In65": [-2.0, 3.77, -0.67], "Ga82": [0.88, 3.72, 2.06], "As80": [-3.65, 2.25, 0.71], "Ga52": [0.91, -2.09, -3.7], "As74": [2.38, -3.64, 0.72], "Ga100": [0.76, 0.73, 4.85], "As89": [-0.09, -3.88, 3.54], "As96": [-3.62, -0.9, 4.07], "O105": [-0.63, -0.43, 5.5], "Ga88": [-5.0, -2.09, 2.38], "In99": [-0.49, -2.49, 5.56], "O112": [0.98, 1.78, 6.27], "Ga104": [-5.24, 0.83, 4.8], "Al143": [-1.21, 0.12, 7.05], "O137": [1.23, -2.25, 6.84], "O162": [-2.69, 1.01, 7.13], "O111": [-1.32, -3.62, 7.1], "Al180": [1.99, 2.56, 7.43], "O238": [0.17, 0.09, 8.17], "O184": [-2.08, -1.17, 7.97], "Al202": [-1.64, -2.72, 8.58], "Al207": [-3.08, 0.17, 8.77]}}, {"charge": "+1", "net_spin_moment_mu_B": 1, "atoms": [{"atom": "H263", "bonds_angstrom": {"Ga84": 1.593}, "iao_charge": -0.12}, {"atom": "In67", "bonds_angstrom": {"As78": 2.648, "As64": 2.659, "As57": 2.702}, "bond_angles_degrees": [103.2, 104.6, 104.7], "iao_charge": 0.17, "iao_charge_in_the_clean_stack": 0.24}, {"atom": "As96", "bonds_angstrom": {"Ga104": 2.473, "Ga88": 2.48, "In83": 2.59}, "bond_angles_degrees": [92.3, 96.9, 100.6], "iao_charge": -0.19, "iao_charge_in_the_clean_stack": -0.18}, {"atom": "In99", "bonds_angstrom": {"O105": 2.062, "O111": 2.092, "O137": 2.171, "As89": 2.483}, "bond_angles_degrees": [85.8, 86.9, 110.9, 114.3, 122.0, 124.3], "iao_charge": 0.99, "iao_charge_in_the_clean_stack": 0.95}, {"atom": "O184", "bonds_angstrom": {"Al202": 1.719, "Al143": 1.818, "Al207": 1.851}, "bond_angles_degrees": [87.8, 130.2, 134.4], "iao_charge": -0.92, "iao_charge_in_the_clean_stack": -0.9}, {"atom": "O112", "bonds_angstrom": {"Al180": 1.725, "Ga100": 1.789}, "bond_angles_degrees": [148.5], "iao_charge": -0.87, "iao_charge_in_the_clean_stack": -0.86}, {"atom": "Al143", "bonds_angstrom": {"O162": 1.724, "O105": 1.733, "O238": 1.783, "O184": 1.818}, "bond_angles_degrees": [85.6, 91.8, 107.5, 112.5, 120.0, 129.5], "iao_charge": 1.34, "iao_charge_in_the_clean_stack": 1.33}], "new_bonds_angstrom": {"Ga84–H263": 1.59, "In99–O137": 2.17, "Al143–O184": 1.82}, "broken_bonds_angstrom": {"As96–In99": 3.79, "In99–O184": 3.18, "O112–Al143": 2.81}, "largest_move_of_a_host_atom_angstrom": {"within 5 Å": 1.22, "beyond": 0.79}, "hirshfeld_spins": {"In67": 0.32, "In83": 0.12, "As64": 0.08, "As78": 0.06}, "hyperfine_couplings_MHz": [{"atom": "In67", "isotope": "In-115", "isotropic": 2288.0, "principal_values": [2189.0, 2201.0, 2474.1]}, {"atom": "Ga84", "isotope": "Ga-69", "isotropic": 203.8, "principal_values": [190.3, 190.9, 230.2]}, {"atom": "As64", "isotope": "As-75", "isotropic": 95.7, "principal_values": [67.4, 70.4, 149.3]}, {"atom": "In83", "isotope": "In-115", "isotropic": 46.1, "principal_values": [8.1, 11.6, 118.6]}], "localised_orbitals": [{"eV": -0.05, "spin": "up", "filling": 1.0, "share_on_the_near_atoms": 0.54, "largest_shares": {"In67": 0.22, "In83": 0.08, "As64": 0.08, "H263": 0.08}}, {"eV": 0.76, "spin": "down", "filling": 0.0, "share_on_the_near_atoms": 0.59, "largest_shares": {"In67": 0.23, "In83": 0.12, "H263": 0.08, "As64": 0.07}}], "included_correction_for_periodic_images_eV": 0.02}, {"charge": "0", "net_spin_moment_mu_B": 0, "atoms": [{"atom": "H263", "bonds_angstrom": {"Ga68": 1.573}, "iao_charge": -0.13}], "new_bonds_angstrom": {"In67–In83": 3.0, "Ga68–H263": 1.57}, "largest_move_of_a_host_atom_angstrom": {"within 5 Å": 0.61, "beyond": 0.24}, "included_correction_for_periodic_images_eV": 0.0}], "hydrogen's_vibrations_in_r²SCAN": {"charge": "+2", "stretches_with_only_that_bond's_atoms_moving_per_cm": [{"bond": "Ga84–H263", "length_angstrom": 1.595, "with_H": {"harmonic": 1683, "anharmonic_fundamental": 1585}, "with_D": {"harmonic": 1199, "anharmonic_fundamental": 1149}}], "harmonic_modes_of_its_H_with_all_other_atoms_held_per_cm": [527, 532, 1676], "their_zero_point_energy_eV": {"H": 0.17, "D": 0.12}}, "higher_forms_with_the_passivant": {"charge +2": {"HSE06": [{"eV_higher": 0.09, "net_spin_moment_mu_B": 0, "new_bonds_angstrom": {"In67–H263": 1.95, "In83–H263": 2.09, "In99–O137": 2.15, "Al143–O184": 1.81}, "broken_bonds_angstrom": {"As96–In99": 3.81, "In99–O184": 3.15, "O112–Al143": 2.86}}], "r²SCAN": [{"eV_higher": 0.05, "net_spin_moment_mu_B": 0, "new_bonds_angstrom": {"In67–H263": 1.96, "In83–H263": 2.06, "In99–O137": 2.16, "Al143–O184": 1.82}, "broken_bonds_angstrom": {"As96–In99": 3.79, "In99–O184": 3.14, "O112–Al143": 2.78}}, {"eV_higher": 0.16, "net_spin_moment_mu_B": 0, "new_bonds_angstrom": {"In67–H263": 1.98, "In83–H263": 2.05, "In99–O137": 2.27}, "broken_bonds_angstrom": {"As96–In99": 3.47}}, {"eV_higher": 0.25, "net_spin_moment_mu_B": 0, "new_bonds_angstrom": {"In67–H263": 2.01, "In83–H263": 2.01}}]}, "charge +1": {"r²SCAN": [{"eV_higher": 0.22, "net_spin_moment_mu_B": 1, "new_bonds_angstrom": {"In67–H263": 1.92, "In83–H263": 2.04, "In99–O137": 2.18, "Al143–O184": 1.83}, "broken_bonds_angstrom": {"As96–In99": 3.77, "In99–O184": 3.18, "O112–Al143": 2.73}}]}, "charge 0": {"HSE06": [{"eV_higher": 0.08, "net_spin_moment_mu_B": 0, "new_bonds_angstrom": {"In67–In83": 2.97, "Ga84–H263": 1.56, "In99–O137": 2.19, "Al143–O184": 1.83}, "broken_bonds_angstrom": {"As96–In99": 3.77, "In99–O184": 3.19, "O112–Al143": 2.77}}], "r²SCAN": [{"eV_higher": 0.13, "net_spin_moment_mu_B": 0, "new_bonds_angstrom": {"In67–In83": 2.97, "Ga84–H263": 1.56, "In99–O137": 2.2, "Al143–O184": 1.84}, "broken_bonds_angstrom": {"As96–In99": 3.74, "In99–O184": 3.18, "O112–Al143": 2.69}}, {"eV_higher": 0.68, "net_spin_moment_mu_B": 0, "new_bonds_angstrom": {"In67–Ga68": 2.81, "In67–H263": 2.09, "In83–H263": 1.84}, "broken_bonds_angstrom": {"In67–As78": 3.13}}, {"eV_higher": 0.8, "net_spin_moment_mu_B": 0, "new_bonds_angstrom": {"In67–H263": 1.8, "In83–Ga84": 2.94, "In83–H263": 2.14}}, {"eV_higher": 0.84, "net_spin_moment_mu_B": 0, "new_bonds_angstrom": {"In67–H263": 1.88, "In83–H263": 2.01, "In99–O137": 2.2, "Al143–O184": 1.84}, "broken_bonds_angstrom": {"As96–In99": 3.74, "In99–O184": 3.22, "O112–Al143": 2.66}}, {"eV_higher": 0.88, "net_spin_moment_mu_B": 0, "new_bonds_angstrom": {"In67–Ga84": 2.8, "In67–H263": 2.07, "In83–H263": 1.82}, "broken_bonds_angstrom": {"As64–In67": 3.04}}]}}, "run_times": ["r²SCAN relaxation in our DFT code, 93 runs (261 to 263 atoms): 151 to 3,551 s each on 16 vCPUs (AMD EPYC, AMD EPYC 9755, Intel Xeon, Intel Xeon 6975P-C).", "search of the defect's forms with the learned potential PET-MAD, 6 runs (261 to 263 atoms): 206 to 314 s each on 16 vCPUs (AMD EPYC, Intel Xeon).", "r²SCAN single point with a search for lower states in our DFT code, 12 runs (261 to 263 atoms): 114 to 510 s each on 32 vCPUs (AMD EPYC, AMD EPYC 9755, Intel Xeon).", "r²SCAN rough single points on the proposed forms in our DFT code, 12 runs (261 to 263 atoms): 97 to 371 s each on 16 vCPUs (AMD EPYC, AMD EPYC 9755, Intel Xeon, Intel Xeon 6975P-C).", "relaxations with a learned potential, and not DFT, 26 runs (261 to 263 atoms): 6 to 18 s each on one shared H100.", "HSE06 relaxation in our DFT code, 18 runs (261 to 263 atoms): 248 to 1,073 s each on 32 vCPUs (AMD EPYC, AMD EPYC 9755, Intel Xeon).", "HSE06 single point with a search for lower states in our DFT code (262 atoms): 55 s on one H200.", "HSE06 single point with a search for lower states in our DFT code, 10 runs (261 to 262 atoms): 55 to 66 s each on one H100.", "r²SCAN relaxation in our DFT code, 25 runs (261 to 262 atoms): 14 to 35 s each on one H100.", "r²SCAN single point with a search for lower states in our DFT code, 3 runs (262 atoms): 15 to 19 s each on one H100.", "HSE06 relaxation in our DFT code, 5 runs (262 atoms): 21 to 40 s each on one H100.", "HISS single point with a search for lower states in our DFT code, 11 runs (261 to 262 atoms): 69 to 79 s each on one H100.", "TASK single point with a search for lower states in our DFT code, 10 runs (261 to 262 atoms): 15 to 22 s each on one H100.", "TASK single point with a search for lower states in our DFT code (262 atoms): 143 s on 32 vCPUs (AMD EPYC).", "r²SCAN displacements of hydrogen in our DFT code (262 atoms): 1,035 s on 16 vCPUs (Intel Xeon 6975P-C).", "HSE06 single point with a search for lower states in our DFT code, 3 runs (263 atoms): 969 to 1,308 s each on 60 vCPUs (AMD EPYC, Intel Xeon)."]}